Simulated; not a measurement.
{"formula": "BaCu2F6", "space_group": "C2/m", "property": "electric field gradients and quadrupole couplings", "method": {"name": "r²SCAN+U (U = 3 eV on Cu)", "program": "dft", "known_error": "In our tests on 74 crystals, none a known magnet or with a U, 83 quadrupole couplings lay typically 10% from the measured ones, but small ones can be far off, and in four salts with nearly degenerate d orbitals Fe's Mössbauer splittings were mostly 1.6 to 3 times too large."}, "notes": ["The gradients are for atoms at rest. Vzz is the tensor's principal value of largest size. A coupling is the size of eQVzz/h, for the isotope's tabulated quadrupole moment Q (Stone, IAEA, INDC(NDS)-0833, 2021). A site's number counts its element's sites in the structure's order.", "The gradients are those of the magnetic state, whose order, uneven filling of the orbitals or slight distortion can give a site a gradient or an asymmetry that the structure's symmetry forbids. Where it makes a site's atoms differ, the largest is given. An NQR line leaves out the hyperfine field of that order, which would split it.", "The remaining notes are on the crystal's structure and ground state.", "In our tests on five chlorides and bromides, the gap in r²SCAN with a U was up to 1.5 eV too narrow. We have tested no fluoride, whose gap may be several eV too narrow.", "r²SCAN+U can choose the wrong magnetic order, or give one to a crystal that really has none.", "With a U, an order of the d orbitals can distort a crystal far more than it really does."], "caution": "The crystal's structure or ground state is in some doubt; see the notes after the results.", "values": {"sites": {"Ba": {"Vzz_1e21_V_per_m2": -7.92, "asymmetry": 0.5, "isotope": "137Ba", "quadrupole_coupling_size_MHz": 45.2, "highest_NQR_line_MHz": 23.5}, "Cu": {"Vzz_1e21_V_per_m2": -24.4, "asymmetry": 0.01, "Vzz_axis": "at 86° to its shortest bond (to F)", "isotope": "63Cu", "quadrupole_coupling_size_MHz": 130, "highest_NQR_line_MHz": 64.8}, "F1": {"Vzz_1e21_V_per_m2": -6.91, "asymmetry": 0.66}, "F2": {"Vzz_1e21_V_per_m2": 7.38, "asymmetry": 0.47}}}, "structure": {"cell": {"a": 5.65, "b": 8.931, "c": 5.573, "beta": 93.96}, "sites": [["Ba", "2a", 0, 0, 0], ["Cu", "4h", 0, 0.3329, 0.5], ["F", "4i", 0.3821, 0, 0.3002], ["F", "8j", 0.1662, 0.1924, 0.7056]], "relaxed_in": "r²SCAN+U (U = 3 eV on Cu)", "starting_structure": "a calculated one from the Alexandria database"}, "ground_state": {"method": "r²SCAN+U", "program": "dft", "energy_above_hull_meV_per_atom": 38, "magnetic_order": "antiferromagnetic"}, "notes_on_the_results": {"notes": ["By Löwdin's projections, Cu's d orbitals hold 9.16 electrons, and dxy + dx²−y² − (dxz + dyz)/2 − dz² is −0.79, with z along the axis of Vzz. These counts move charge from anions to cations, so they compare only between sites with like neighbours, and to about 0.03 electron. A positive imbalance makes Vzz more positive, but uneven p orbitals, which aren't counted, often outweigh it.", "The remaining notes are on the crystal's structure and ground state.", "The crystal's relaxation began in space group P-31m with 9 atoms in the primitive cell, and didn't keep that symmetry.", "The electrons with a U may settle in several states, and this is the lowest that a search found in this cell."]}, "run_times": {"this_property": ["r²SCAN+U single point with electric field gradients (18 atoms, 144 k-points, spin-polarised): 35 s on 16 vCPUs (AMD EPYC).", "r²SCAN+U single point (18 atoms, 144 k-points, spin-polarised): 48 s on 16 vCPUs (AMD EPYC).", "Together these used 22 vCPU-minutes."]}}